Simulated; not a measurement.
{"formula": "CsKPuBr6", "space_group": "Cc", "property": "relaxed structure and formation energy", "method": {"name": "r²SCAN+U (U = 1 eV on Pu)", "program": "dft", "known_error": "On 18 oxides and halides of Np and Pu in our tests, each left out of the fit of its elements' energies, it missed measured formation enthalpies by 0.04 eV per atom on average, but, partly against estimated enthalpies, it put some halides 0.05 to 0.27 too low."}, "notes": ["A learned potential took the relaxation's first steps, and DFT finished it. No distortion of lower symmetry was looked for, except any that an order of spins or orbitals brings, so the crystal may be unstable against one.", "The values with spin–orbit coupling rest on a further run, with no atom moved and the spins started along c. All the others leave it out.", "The hull is built from a list of measured and predicted phases of these elements, in the same method. Most of those were relaxed by a learned potential and then loosely by DFT, which in a few left the potential's cell as it was.", "The energies of the metals with a U, and of O₂, F₂ and Cl₂, each have a shift that is fitted to measured formation enthalpies.", "The density takes Pu's mass number as 244.", "A label such as Br1 counts that element's sites, in the structure's order.", "The formation energy is relative to bcc Cs, bcc K, Pu's fitted energy and solid Br₂.", "Our list of phases has no other structure of this formula, so none was compared.", "The moments on plutonium are the spins alone, without the orbital moment, which opposes the spin and is usually as large or larger. The real moments on plutonium, and their order, may be quite different, or they may vanish.", "Plutonium has no stable isotope, so this crystal is radioactive.", "The formation energy isn't corrected for spin–orbit coupling.", "In our tests on NpO₂ and PuO₂, the gap in r²SCAN+U was 0.9 to 1.4 eV too narrow (against the measured gaps in McCleskey et al., J. Appl. Phys. 113, 013515, 2013).", "With spin–orbit coupling a gap in r²SCAN+U is usually too narrow, so it needn't be nearer the real one than the gap without.", "r²SCAN+U can choose the wrong magnetic order, or give one to a crystal that really has none."], "caution": "Some of these results are doubtful; see the notes after them.", "structure": {"cell": {"a": 7.795, "b": 13.727, "c": 12.638, "beta": 90.15}, "sites": [["Cs", "4a", 0, 0.0032, 0], ["K", "4a", 0.005, 0.3289, 0.2794], ["Pu", "4a", 0.0026, 0.3376, 0.8654], ["Br", "4a", 0.0585, 0.1676, 0.7527], ["Br", "4a", 0.219, 0.1076, 0.2473], ["Br", "4a", 0.2213, 0.4513, 0.7452], ["Br", "4a", 0.2676, 0.2722, 0.9926], ["Br", "4a", 0.2795, 0.2622, 0.4958], ["Br", "4a", 0.4667, 0.0047, 0.9849]], "relaxed_in": "r²SCAN+U (U = 1 eV on Pu)", "before_relaxation": {"source": "a calculated one from the Alexandria database", "space_group": "P-31c", "cell": {"a": 8.178, "c": 14.662}, "sites": [["Cs", "2b", 0, 0, 0], ["K", "2c", "1/3", "2/3", 0.25], ["Pu", "2d", "2/3", "1/3", 0.25], ["Br", "12i", 0.0518, 0.3955, 0.6404]]}}, "values": {"formation_energy_eV_per_atom": -1.84, "energy_above_hull_meV_per_atom": 18, "band_gap_eV": 1.29, "gap_is_direct": false, "least_direct_gap_eV": 1.35, "density_g_per_cm3": 4.4, "volume_Å3_per_atom": 37.56, "magnetic_order": "ferromagnetic", "kind_of_order_is_decided_in_this_method": false, "net_moment_μB_per_formula_unit": 4.0, "band_gap_with_spin_orbit_eV": 1.18, "dimensions_of_bonding": 3, "is_polar": true, "nearest_neighbours_Å": {"Pu–Br": 2.76, "K–Br": 3.47, "Cs–Br": 3.64}, "neighbours": {"Cs": "12 Br at 3.64 to 4.25 Å [distorted CsBr₁₂ cuboctahedron]", "K": "6 Br at 3.47 to 3.59 Å [2 more Br at 4.18 to 4.24 Å]", "Pu": "6 Br (3 at 2.76 and 3 at 2.77 Å) [PuBr₆ octahedron, angles 84 to 95°]", "Br1, Br2 and Br3": "1 Pu at 2.77 Å, 1 K at 3.48 to 3.50 Å and 2 Cs at 3.84 to 3.99 Å", "Br4, Br5 and Br6": "1 Pu at 2.76 Å, 1 K at 3.47 to 3.59 Å and 2 Cs (1 at 3.64 to 3.65 and 1 at 4.16 to 4.25 Å)"}, "lowest_mixture_of_other_formulas": [{"formula": "Cs2PuBr6", "space_group": "Fm-3m", "share_of_atoms": 0.5, "formation_energy_eV_per_atom": -1.897, "structure_is_by_analogy": true}, {"formula": "K2PuBr6", "space_group": "P2_1/c", "share_of_atoms": 0.5, "formation_energy_eV_per_atom": -1.82, "structure_is_from": "Alexandria"}], "energy_above_that_mixture_meV_per_atom": 18}, "notes_on_the_results": {"notes": ["The crystal's relaxation moved far from the starting structure.", "The crystal's relaxation began in space group P-31c with 18 atoms in the primitive cell, and didn't keep that symmetry.", "The magnetic order is undecided, since the lowest states are too close to rank with confidence. The spins lie 7.7 Å or more apart and hardly couple, so they would be paramagnetic at all but the lowest temperatures.", "Occupations of the f shells' natural orbitals, out of 1 for each spin, with U = 1 eV on Pu: Pu, majority 0.99 × 4, 0.24, 0.22, 0.10 and minority 0.12, 0.11, 0.09, 0.03 × 3, 0.00. These 5f orbitals are found without spin–orbit coupling, which would mix them, so the real states are combinations of them.", "The electrons with a U may settle in several states, and this is the lowest that a search found in this cell. The orbitals with a U have less symmetry than the starting structure, and the atoms were free to follow. An order of f orbitals can distort a crystal far more here than it really does.", "The band gap is indirect, from Γ to the zone-boundary point k = (0, 1, 0). Both edges of the gap belong to the majority spin. The least direct gap within one spin lies at Γ. Here k is in the reciprocal axes of the conventional cell."]}, "run_times": {"relaxation_and_ground_state": ["The learned potential PET-OMat, first guess at the structure, which DFT may not use (18 atoms): 13 s on 4 vCPUs (AMD EPYC).", "r²SCAN+U single point, 9 runs (18 atoms, spin-polarised): from 77 s (12 k-points, light settings) to 8.9 min (32 k-points, light settings) on 4 vCPUs (Intel Xeon), summing to 29 min.", "r²SCAN+U single point, 13 runs (spin-polarised): from 37 s (18 atoms, 12 k-points, light settings) to 6.8 min (36 atoms, 16 k-points, light settings) on 16 vCPUs (Intel Xeon), summing to 21 min.", "r²SCAN+U search for the lowest filling of the orbitals, 3 runs (18 atoms, spin-polarised, light settings): from 41 s to 8.1 min (both of those: 4 k-points) on 4 vCPUs (Intel Xeon), summing to 15 min.", "r²SCAN+U relaxation, 5 runs (spin-polarised): from 3.6 min (18 atoms, 18 k-points, 2 steps) to 31 min (36 atoms, 54 k-points, 2 steps) on 16 vCPUs (Intel Xeon), summing to 55 min.", "r²SCAN+U relaxation, unconverged (18 atoms, 18 k-points, spin-polarised, 30 steps): 16 min on 16 vCPUs (AMD EPYC).", "r²SCAN+U single point with band energies, 3 runs (18 atoms, spin-polarised): from 36 s (12 k-points, bands at 14 k-points) to 4.2 min (108 k-points, bands at 43 k-points) on 16 vCPUs, summing to 6.8 min.", "r²SCAN+U+SOC single point with band energies (18 atoms, 12 k-points, bands at 14 k-points): 3.0 min on 16 vCPUs (AMD EPYC).", "r²SCAN+U+SOC single point with band energies (18 atoms, 12 k-points, with a search for the band edges over many further k-points): 23 min on 32 vCPUs (Intel Xeon).", "Together these used 42 vCPU-hours."]}}